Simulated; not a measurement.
{"formula": "FeB4", "space_group": "Immm", "property": "Mössbauer parameters", "of": {"nucleus": "57Fe"}, "method": {"name": "r²SCAN", "program": "dft", "known_error": "In our tests its isomer shifts missed 37 measured ones by 0.07 mm/s on average, and its splittings were typically a quarter off, but far more in FeSi, FeP and FeSe and where d orbitals are nearly degenerate."}, "notes": ["The parameters are for atoms at rest. Velocities are for the γ ray of 14.41 keV. The splitting has the sign of eQVzz, for the excited level's tabulated quadrupole moment Q of +160 mb (Stone, IAEA, INDC(NDS)-0833, 2021).", "The isomer shift is against α-iron, at room temperature, from the density at the nucleus by a straight line that is fitted to the measured shifts of 37 sites.", "The remaining notes are on the crystal's structure and ground state.", "r²SCAN puts the magnetic metals Cr, Fe and Co too low in energy beside many of their compounds, so one that has been made can seem unstable, most of all where that element is among its competing phases."], "caution": "The crystal's structure or ground state is in some doubt; see the notes after the results.", "structure": {"cell": {"a": 3.038, "b": 4.515, "c": 5.257}, "sites": [["Fe", "2a", 0, 0, 0], ["B", "8l", 0, 0.2115, 0.3406]], "relaxed_in": "r²SCAN", "starting_structure": "a calculated one from the Alexandria database"}, "values": {"sites": {"Fe": {"isomer_shift_mm_per_s": 0.06, "quadrupole_splitting_mm_per_s": -0.96, "Vzz_1e21_V_per_m2": -5.72, "asymmetry": 0.28, "Vzz_axis": "along a"}}}, "ground_state": {"method": "r²SCAN", "program": "dft", "energy_above_hull_meV_per_atom": 40, "magnetic_order": "none"}, "notes_on_the_results": {"notes": ["By Löwdin's projections, Fe's d orbitals hold 6.87 electrons, and dxy + dx²−y² − (dxz + dyz)/2 − dz² is −0.31, with z along the axis of Vzz. These counts move charge from anions to cations, so they compare only between sites with like neighbours, and to about 0.03 electron. A positive imbalance makes Vzz more positive, but uneven p orbitals, which aren't counted, often outweigh it.", "The remaining notes are on the crystal's structure and ground state.", "Another structure of this formula, a measured one (COD 1512396) in space group Pnnm, lies 26 meV per atom below the crystal."]}, "run_times": {"this_property": ["r²SCAN single point with electric field gradients (5 atoms, 12,000 k-points): 7 s on 16 vCPUs (AMD EPYC).", "r²SCAN single point with electric field gradients (5 atoms, 5,625 k-points): 13 s on 4 vCPUs (AMD EPYC).", "r²SCAN single point (5 atoms, 2,592 k-points): 13 s on 4 vCPUs (AMD EPYC).", "Together these used 3.6 vCPU-minutes."]}}